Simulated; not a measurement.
{"formula": "Sr2MnCrO6", "space_group": "P4/mmm", "property": "orbital make-up of the electronic states", "method": {"name": "r²SCAN+U (U = 1.7 eV on Mn and 1 eV on Cr), with Löwdin's projections of the states", "program": "our DFT code", "known_error": "In our tests on eleven compounds of Cr to Ni, VASP's U, which acts on other orbitals than our DFT code's, gave the d states 1 to 9 points more of the valence edge, in one made the lowest empty state another band's, and moved the d states' centre up by up to 0.4 eV and the anion's p down by up to 0.6 in the five where those were compared, while another choice of orbitals often changes a share by 10 to 60% of itself."}, "notes": ["Our DFT code projects the states on free atoms' orbitals, made orthogonal by Löwdin's method, and our own script averages over energy, so counts and shares are approximate.", "A shell's centre is the mean energy of the middle 80% of its filled states, over all its element's atoms, and its marks are the means around their 10% and 90% points. Its count includes its share of the bonds, so a formally empty shell has one too.", "What a shell has below the lowest energy that is counted, as in the 2s bands of N, O and F, is left out, so its count can be short.", "Energies are from the Fermi level, and states are counted down to −12 eV. A shell may have gaps between its marks, so its centre is a mean and needn't be a level. Weight in a distant band can pull a mark far out, and the centre too.", "The U lowers the filled states of the shell that it acts on and raises the empty ones, so these figures depend on its size.", "Densities of states are of both spins, and are converged to about 5%, except beside narrow peaks and in dips. Those at the Fermi level are averaged over about 0.1 eV, so beside a steep edge they take in its tail.", "The rest of the states lies in shells that aren't named, such as most elements' outer s, or in no orbital, as between the atoms. Most metals' empty p shells aren't projected on, so their neighbours' counts and shares take in part of that weight.", "The empty d shell of Sr is projected on for the shares, and not for the counts.", "The d shell of Sr is wide enough to take in part of the neighbours' states, so its weight at the Fermi level can be too high.", "The remaining notes are on the crystal's structure and ground state.", "r²SCAN+U can choose the wrong magnetic order, or give one to a crystal that really has none."], "caution": "The crystal's structure or ground state is in some doubt; see the notes after the results.", "structure": {"cell": {"a": 5.4, "c": 3.788}, "sites": [["Sr", "2e", 0, 0.5, 0.5], ["Mn", "1a", 0, 0, 0], ["Cr", "1c", 0.5, 0.5, 0], ["O", "1b", 0, 0, 0.5], ["O", "1d", 0.5, 0.5, 0.5], ["O", "4j", 0.248, 0.248, 0]], "relaxed_in": "r²SCAN+U (U = 1.7 eV on Mn and 1 eV on Cr)", "starting_structure": "a calculated one from the Materials Project"}, "values": {"filled_shells": {"Mn 3d": {"electrons_per_atom": 4.8, "centre_eV": -4.52, "lower_mark_eV": -5.9, "upper_mark_eV": -1.4}, "Cr 3d": {"electrons_per_atom": 4.0, "centre_eV": -3.44, "lower_mark_eV": -5.4, "upper_mark_eV": -0.3}, "O 2p": {"electrons_per_atom": 5.1, "centre_eV": -2.93, "lower_mark_eV": -5.5, "upper_mark_eV": -0.9}}, "states_at_the_fermi_level_per_eV_per_atom": 0.26, "mean_states_per_eV_per_atom_in_ranges_from_the_fermi_level": {"−1.5 to 0 eV": 0.64, "−0.3 to 0 eV": 0.27, "0 to 0.3 eV": 0.26, "0 to 1.5 eV": 0.098}, "shares_at_the_fermi_level_percent": {"O 2p": 47, "Cr 3d": 46, "Sr 4d": 3, "the rest": 3}, "states_at_the_fermi_level_per_eV_per_atom_of_its_element": {"Sr 4d": 0.043, "Mn 3d": 0.012, "Cr 3d": 1.18, "O 2p": 0.2}}, "ground_state": {"method": "r²SCAN+U", "program": "our DFT code", "energy_above_hull_meV_per_atom": 39, "magnetic_order": "ferrimagnetic"}, "notes_on_the_results": {"notes": ["Within 1.5 eV of the Fermi level the density of states, per eV and atom and averaged over about 0.1 eV, is highest (1.21) at −1.40 eV. It stays above half of that from −2.12 to −0.78 eV, which reaches beyond those 1.5 eV. Within 1.5 eV of the Fermi level it is lowest (0.026) at +0.90 eV.", "The remaining notes are on the crystal's structure and ground state.", "The Cr ions lie on a symmetry axis and, by a rough count from the net moment, may have their d level partly filled, and no run started from a Jahn–Teller distortion that alternates from ion to ion. So r²SCAN+U could have missed a gap that needs such a distortion, or an order of the orbitals or charges.", "The electrons with a U may settle in several states, and this is the lowest that a search found in this cell.", "The crystal comes out as a metal with its U, which suits insulators: a U favours moments, and an order of charges or orbitals that would open a gap can be missed."]}, "run_times": {"this_property": ["Our DFT code, r²SCAN+U single point with density of states, 2 runs (10 atoms, 441 k-points, 2,448-point k-mesh for the density of states, spin-polarised): 27 to 29 s each on 16 vCPUs (AMD EPYC).", "Of these, the runs added for the analysis of the shells (methods run: r²SCAN+U) used 7.7 vCPU-minutes.", "Of these, the runs added for the analysis of the Fermi level (methods run: r²SCAN+U) used 7.2 vCPU-minutes.", "A calculation may also rest on runs that weren't added for it."]}}